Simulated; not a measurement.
{"formula": "HfNiRhPt", "space_group": "Pmmm", "property": "optical response and colour of a metal", "method": {"name": "r²SCAN", "program": "dft", "known_error": "In our tests on 21 metals, its reflectance near 633 nm missed the measured one by 4 percentage points in the median, but by 19 to 28 in copper, TiN and AuAl₂, and in an earlier test by 38 in VN."}, "notes": ["The spectrum is that of independent particles, without local fields or spin–orbit coupling. The free electrons' damping isn't calculated, but taken as 0.1 eV. The transitions between bands are smeared by 0.1 eV, and their lifetimes, which would smooth peaks and dips, are left out.", "A reflectance is a flat surface's at normal incidence, and the colour is that of its mirror reflection in daylight. They and ε are means over polarisations. The film is free-standing and has that mean ε, and the sunlight is AM1.5G. The sphere is far smaller than the wavelength, and a value for a range is a mean over photon energy.", "These are the figures of the magnetic order that is given, and can change much with that order. The plasma energy and colour can be far off if the moments are false.", "The lowest plasmon is taken as the first energy at which ε₁ rises through zero with an ε₂ under 2, or under 5 if that zero is sharp. The strongest peak of energy loss can lie far higher. Over 8 eV ε₁ often grazes zero, so the plasmon can be many eV wide, and another zero could have counted. Its energy hasn't been tested against measurement.", "The remaining notes are on the crystal's structure and ground state.", "r²SCAN can give a metal moments that are too large, or that the real one lacks, and can choose the wrong order."], "structure": {"cell": {"a": 3.793, "b": 3.856, "c": 4.007}, "sites": [["Hf", "1a", 0, 0, 0], ["Ni", "1g", 0, 0.5, 0.5], ["Rh", "1f", 0.5, 0.5, 0], ["Pt", "1d", 0.5, 0, 0.5]], "relaxed_in": "r²SCAN", "starting_structure": "a calculated one from the Alexandria database"}, "values": {"unscreened_plasma_energy_of_free_electrons_eV": 4.2, "least_unscreened_plasma_energy_over_polarisations_eV": 3.74, "polarisation_of_plasmon_and_onset": "along c", "lowest_plasmon_eV": 13.83, "interband_onset_eV": null, "reflectance_percent": {"450 nm": 61, "550 nm": 55, "633 nm": 53, "650 nm": 53}, "permittivity_at_633_nm": {"ε1": 19, "ε2": 24}, "interband_ε2": {"0.5 eV": 13, "0.75 eV": 20, "1 eV": 22, "1.25 eV": 23, "1.5 eV": 18, "2 eV": 24, "3 eV": 27, "5 eV": 9.1}, "colour_CIELAB": {"L*": 79, "a*": -1, "b*": -5, "C*": 5}, "sunlight_absorbed_by_an_opaque_piece_percent": 46, "daylight_through_a_10_nm_film_percent": 14, "width_of_hyperbolic_range_eV": 0.0, "absorption_of_a_small_sphere_in_water_um2_per_um3": {"400 to 700 nm": 7.1, "700 to 1350 nm": 3.7}, "mean_interband_ε2_from_800_to_2500_nm": 20}, "ground_state": {"method": "r²SCAN", "program": "dft", "energy_above_hull_meV_per_atom": 0, "magnetic_order": "ferromagnetic"}, "notes_on_the_results": {"notes": ["The free electrons' plasma energy is 4.20 eV (3.7 along a, 4.3 along b and 4.5 along c). The plasmon is given for light polarised along c, where the crystal conducts best. That polarisation's ε₁ first rises through zero at 0.77 eV, but with an ε₂ of 28 that is too damped to count as a plasmon. The lowest zero that is sharp, or has little loss, is the plasmon at 13.83 eV.", "Up to 8 eV, the mean ε₂ of the transitions between bands has local peaks of 23 at 1.1 eV and 38 at 2.6 eV. For light polarised along c, the ε₂ of the transitions between bands is already over 1 at 0.3 eV, the lowest energy that is looked at, so no onset is given. A clear window, in which it stays under 1 just above the plasmon, is looked for only where the plasmon lies under 5 eV.", "At 633 nm, depending on the polarisation, it reflects 53% along a, 51% along b and 54% along c, a contrast of 3 points.", "The absorption of a small sphere of it in water has no strong, clear peak between 0.5 and 5 eV, but rises to 57 μm² per μm³ by 5 eV. The sphere's plasmon needs ε₁ near −3.5 and a small ε₂.", "From 2.55 eV to 3.46 eV, ε₁ is negative for one polarisation and positive for another, and that is the widest of several such stretches. But to count as hyperbolic it has to be larger in size than ε₂ in both, and no such range is 0.05 eV wide. Within that stretch it comes nearest at 2.72 eV, where ε is 5.0 + 46i along a, 8.7 + 30i along b and −6.9 + 24i along c."]}, "run_times": {"this_property": ["r²SCAN single point with independent-particle optics (4 atoms, 3,456 k-points, 79 bands, k·p interpolation between the k-points, spin-polarised): 1.8 min on 16 vCPUs (AMD EPYC)."]}}